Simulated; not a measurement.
{"formula": "Rh7B3", "space_group": "P6_3mc", "property": "Bader charges", "method": {"name": "r²SCAN, with Bader's analysis of the density", "program": "our DFT code", "known_error": "In our tests on over 100 crystals, our DFT code's and VASP's mean charges of an element differed by 0.01 e in the median, and by about 0.3 e at most, in perchlorates, where our DFT code's match a calculation with all the electrons."}, "notes": ["A Bader charge is not an oxidation state: in a salt it's usually smaller, and in an alloy it also counts how the atoms share the space.", "Our own script averages the atoms' charges, and gives any maximum of the density on a bond between two like atoms of a non-metal or metalloid to those atoms.", "Electrons between the atoms, as in an electride, count as an atom's unless the density has a maximum there."], "structure": {"cell": {"a": 7.451, "c": 4.821}, "sites": [["Rh", "2b", "1/3", "2/3", 0], ["Rh", "6c", 0.1228, 0.8772, 0.1496], ["Rh", "6c", 0.4561, 0.5439, 0.5076], ["B", "6c", 0.189, 0.811, 0.7567]], "relaxed_in": "r²SCAN", "starting_structure": "a calculated one from the Materials Project"}, "values": {"mean_charges_e": {"Rh": -0.07, "B": 0.17}, "mean_basin_volumes_Å3": {"Rh": 13.8, "B": 6.3}}, "ground_state": {"method": "r²SCAN", "program": "our DFT code", "energy_above_hull_meV_per_atom": 19, "magnetic_order": "none"}, "run_times": {"this_property": ["Our DFT code, r²SCAN single point with Bader charges (20 atoms, 490 k-points): 29 s on 16 vCPUs (AMD EPYC)."]}}